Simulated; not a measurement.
{"formula": "Cu2InAlS4", "space_group": "I-42m", "property": "dielectric response", "method": {"name": "r²SCAN perturbation theory, at 0 K", "program": "dft"}, "notes": ["In our tests on crystals that have gaps under 1.5 eV and no Pb or Bi, the electronic permittivity was up to 40% off.", "Our six compounds of Cu had electronic permittivities 15 to 38% too high.", "The indices and the reflectance, at normal incidence, hold well below the gap and above the vibrations, and the polarisability is by Clausius and Mossotti's relation. A single permittivity is a mean over directions, and the single index and the reflectance follow from the mean electronic permittivity. The principal indices are listed lowest first, and the birefringence is their spread.", "Tensors have x along a and y in the plane of a and b, and a Born tensor is that of the atom at its site's listed position, with a row for each direction of the field.", "The listed frequencies are harmonic, at Γ and transverse, with each degenerate set given once. Stability away from Γ wasn't calculated.", "The static permittivity is for a cell that keeps its shape, so it leaves out any part from a piezoelectric strain.", "The remaining notes are on the crystal's structure and ground state.", "r²SCAN puts Cu's and Ag's filled d levels too high, so such a compound's gap is typically 0.6 to 1.1 eV too narrow, and can close."], "caution": "Some of these results are doubtful; see the notes after them.", "values": {"static_permittivity": 9.45, "electronic_permittivity": 6.86, "ionic_permittivity": 2.59, "refractive_index": 2.62, "principal_refractive_indices": [2.609, 2.609, 2.642], "birefringence": 0.033, "reflectance_below_the_gap": 0.2, "electronic_polarisability_Å3_per_formula_unit": 24.9, "static_permittivity_tensor": [[9.82, 0, 0], [0, 9.82, 0], [0, 0, 8.73]], "electronic_permittivity_tensor": [[6.8, 0, 0], [0, 6.8, 0], [0, 0, 6.98]], "born_charges_e": [{"site": "Cu", "mean": 0.71, "tensor": [[0.73, 0.04, 0], [-0.04, 0.73, 0], [0, 0, 0.66]]}, {"site": "In", "mean": 2.95, "tensor": [[3.06, 0, 0], [0, 3.06, 0], [0, 0, 2.73]]}, {"site": "Al", "mean": 2.58, "tensor": [[2.7, 0, 0], [0, 2.7, 0], [0, 0, 2.33]]}, {"site": "S", "mean": -1.74, "tensor": [[-1.81, -0.66, 0.17], [-0.66, -1.81, 0.17], [-0.05, -0.05, -1.59]]}], "infrared_active_frequencies_cm-1": [74, 104, 110, 162, 193, 256, 308, 327, 413, 451], "permittivity_that_each_adds": [0.33, 0.04, 0.0, 0.15, 0.41, 0.34, 0.3, 0.23, 0.62, 0.16], "other_optical_frequencies_cm-1": [80, 277, 296, 313, 344], "highest_polar_longitudinal_frequency_cm-1": 468}, "structure": {"cell": {"a": 5.416, "c": 10.739}, "sites": [["Cu", "4d", 0, 0.5, 0.25], ["In", "2a", 0, 0, 0], ["Al", "2b", 0, 0, 0.5], ["S", "8i", 0.2325, 0.2325, 0.3689]], "relaxed_in": "r²SCAN", "starting_structure": "a calculated one from the Alexandria database"}, "ground_state": {"method": "r²SCAN", "program": "dft", "energy_above_hull_meV_per_atom": 4, "magnetic_order": "none"}, "notes_on_the_results": {"notes": ["The k-mesh may be coarse for the vibrations. It wasn't refined further, since a small error in their forces would change the static permittivity by under 4%.", "The least direct gap is only 0.89 eV in r²SCAN, whose gaps are usually too narrow, so the electronic permittivity and the figures that follow from it may be too large. In our tests r²SCAN's ε∞ was 7% above measurement in GaAs, but 29% in Cu₂O, whose band edge has d states.", "Of the 2.59 that the ions add to the mean permittivity, 0.62 comes from the vibration at 413 cm⁻¹ (kinetic energy 57% Al and 43% S), 0.41 from that at 193 cm⁻¹ (40% S, 23% Cu, 20% Al and 17% In) and 0.34 from that at 256 cm⁻¹ (75% S and 16% Cu). The lowest vibration that adds 0.1 or more is at 74 cm⁻¹ (43% Cu, 40% In and 15% S), and adds 0.33. The polar vibrations' mean frequency, weighted by what each adds and taken over inverse squares, is 164 cm⁻¹.", "The lowest optical vibration's kinetic energy is 43% Cu, 40% In and 15% S, and the highest one's 60% Al and 40% S."], "on_the_method": {"known_error": "In our tests against measurements, in r²SCAN, electronic permittivities over 5, in transition metals' compounds, were typically 16% too high (12 crystals), and static ones under 20 in those compounds were 13% off (10, mostly measured at room temperature)."}}, "run_times": {"this_property": ["r²SCAN DFPT Γ-point phonons, permittivity and Born charges with their ground state (8 atoms, 147 k-points, 9×9×9 k-mesh for the density and further k-points of its own for the field's response): 49 s on 16 vCPUs (AMD EPYC)."]}}